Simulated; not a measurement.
{"formula": "Rh3Ga4", "space_group": "R-3m", "property": "relaxed structure and formation energy", "method": {"name": "r²SCAN", "program": "dft", "known_error": "On alloys and other crystals with few anions or none in our tests, it missed measured formation enthalpies by 0.05 eV per atom and volumes by 1.5% on average. Its competing phases and elements may have used any of our builds. Put on one zero, their energies agreed within 0.13 meV per atom in nine of ten, but about one magnetic run in fifty ended in another state."}, "notes": ["A learned potential took the relaxation's first steps, and DFT finished it. No distortion of lower symmetry was looked for, except any that an order of spins or orbitals brings, so the crystal may be unstable against one.", "The hull is built from a list of measured and predicted phases of these elements, in the same method. Most of those were relaxed by a learned potential and then loosely by DFT, which in a few left the potential's cell as it was.", "In our tests the cohesive energies of 22 transition metals missed by 0.4 eV per atom on average, and a compound carries its elements' errors in proportion.", "The states at the Fermi level are averaged over about 0.1 eV.", "A label such as Rh1 counts that element's sites, in the structure's order.", "The formation energy is relative to fcc Rh and α-Ga.", "Our list of phases has no other structure of this formula, so none was compared."], "values": {"formation_energy_eV_per_atom": -0.64, "energy_above_hull_meV_per_atom": 33, "cohesive_energy_eV_per_atom": 4.59, "band_gap_eV": 0.0, "states_at_fermi_level_per_eV_per_atom": 0.45, "unenhanced_sommerfeld_coefficient_mJ_per_K2_per_mol_of_atoms": 1.07, "density_g_per_cm3": 9.42, "volume_Å3_per_atom": 14.8, "magnetic_order": "none", "dimensions_of_bonding": 3, "is_polar": false, "nearest_neighbours_Å": {"Rh–Ga": 2.5}, "neighbours": {"Rh1": "8 Ga (6 at 2.62 and 2 at 2.64 Å) and 6 Rh at 2.92 Å", "Rh2": "8 Ga at 2.50 to 2.63 Å and 3 Rh at 2.92 Å", "Ga1": "5 Rh (1 at 2.50, 3 at 2.63 and 1 at 2.64 Å) and 6 Ga (3 at 2.85 and 3 at 2.93 Å)", "Ga2": "7 Rh (3 at 2.51 and 4 at 2.62 Å) and 3 Ga at 2.93 Å"}, "lowest_mixture_of_other_formulas": [{"formula": "Rh3Ga5", "space_group": "P-1", "share_of_atoms": 0.571, "formation_energy_eV_per_atom": -0.633, "structure_is_from": "the Materials Project"}, {"formula": "RhGa", "space_group": "Pm-3m", "share_of_atoms": 0.429, "formation_energy_eV_per_atom": -0.727, "structure_is_from": "the Materials Project"}], "energy_above_that_mixture_meV_per_atom": 33}, "structure": {"cell": {"a": 4.203, "c": 20.322}, "sites": [["Rh", "3a", 0, 0, 0], ["Rh", "6c", 0, 0, 0.253], ["Ga", "6c", 0, 0, 0.1298], ["Ga", "6c", 0, 0, 0.382]], "relaxed_in": "r²SCAN", "before_relaxation": {"source": "a calculated one from the Alexandria database", "space_group": "R-3m", "cell": {"a": 4.256, "c": 20.486}, "sites": [["Rh", "3a", 0, 0, 0], ["Rh", "6c", 0, 0, 0.253], ["Ga", "6c", 0, 0, 0.1296], ["Ga", "6c", 0, 0, 0.3825]]}}, "notes_on_the_results": {"notes": ["The relaxed crystal is itself among the listed phases, one from Alexandria.", "No lower state came from starting with parallel spins."]}, "run_times": {"relaxation_and_ground_state": ["The learned potential PET-MAD, first guess at the structure, which DFT may not use (7 atoms): 15 s on 4 vCPUs (AMD EPYC).", "r²SCAN single point, 5 runs (7 atoms): from 6 s (338 k-points, light settings) to 12 s (864 k-points) on 4 vCPUs (AMD EPYC), summing to 46 s.", "r²SCAN relaxation (7 atoms, 392 k-points, 5 steps): 13 s on 4 vCPUs (AMD EPYC).", "r²SCAN single point with band energies (7 atoms, 500 k-points, bands at 213 k-points): 15 s on 4 vCPUs (AMD EPYC).", "Together these used 5.9 vCPU-minutes."]}}